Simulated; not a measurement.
{"material": "amorphous Mg₀.₉Lu₀.₁O₁.₀₅ on GaN", "family": "amorphous insulators on GaN and silicon carbide", "design": {"channel": "GaN", "host": "Mg", "guest": "Lu", "share": 0.1, "nitrogen": 0}, "what": "one cell of amorphous Mg₀.₉Lu₀.₁O₁.₀₅", "formula": "Lu6Mg56O65", "method": "Quenched from the melt with the learned potential PET-MAD, which also gave the vibrations, and relaxed with its cell in r²SCAN (our DFT code). The gap with vibrations is from one snapshot, so its difference from the gap at rest is noisy. A gap is at Γ. It passes over one filled level for every 20 anions, and up to as many empty ones that are spread over fewer than ten atoms. The optical permittivity is from r²SCAN in VASP.", "check_against_measurements": {"summary": "Barriers for holes were compared with 18 photoemission values from three groups, mostly of simple oxides on GaN. A change of insulator within one group's values was 0.63 eV off, against 1.03 eV for predicting no change, but among the metal oxides alone it was hardly better than predicting no change. Barriers for electrons failed the same check (1.6 eV off, no better than no change), and oxynitrides, the interface's own dipole and the other properties are unchecked.", "properties": {"barrier for holes": {"bar": "missed, with an error in a change of 0.63 eV, where 0.5 was allowed and predicting no change gives 1.03", "least_change_taken_as_resolved": "0.65 eV"}}, "failed": {"barrier for electrons": "an error in a change of 1.63 eV, against a bar of 0.50 and 1.60 for predicting no change"}}, "known_limit": "Against 12 measured cases on GaN and SiC, ten of this method's conduction edges were within about 0.8 eV, as often high as low. MgO's was about 3 eV too low, and that of an oxide of Al and Ti 1.5 eV too high. So a change in the barrier for electrons between insulators was no better than predicting none.", "caveats": ["By our own rule, a cell is partly crystallised if its cations' strongest Bragg peak is over half a perfect crystal's. Glassy ones have 0.15 to 0.4 of it, and some lie between.", "The hybrid's gaps of these glasses can miss those of real films by about 2 eV either way. Silica's is 9.9 eV against a measured 8.9 (Afanas'ev and Stesmans, 2000), and MgO's barriers on GaN are 2.3 eV for holes and 0.1 for electrons, against a measured 1.2 and 2.8 (Supardan and colleagues, 2019)."], "quench_ps": 14.4, "partly_crystallised": false, "density_g_cm3": 3.649, "optical_permittivity_zz": 2.923, "gap_ev": {"r2scan": 3.348, "hse06": 4.341, "dielectric_dependent_pbe0": 5.918, "dielectric_dependent_pbe0_with_vibrations": 5.749}, "cations": {"Lu": {"anions_around": 5.667, "median_bond_angstrom": 2.196}, "Mg": {"anions_around": 4.375, "median_bond_angstrom": 2.001}}, "largest_force_left_ev_angstrom": 0.015, "structure_from_learned_potential": {"lattice_angstrom": [[11.617, 0.0, 0.0], [0.0, 11.617, 0.0], [0.0, 0.0, 11.617]], "sites_fractional": [["Mg", 0.9233, 0.3535, 0.1596], ["Mg", 0.1864, 0.9773, 0.0925], ["Mg", 0.1001, 0.8995, 0.3909], ["O", 0.052, 0.7752, 0.497], ["O", 0.5327, 0.272, 0.251], ["O", 0.6034, 0.4007, 0.9158], ["Lu", 0.6078, 0.6283, 0.7582], ["O", 0.9838, 0.7676, 0.8824], ["O", 0.811, 0.6908, 0.3735], ["O", 0.0353, 0.9842, 0.0046], ["Mg", 0.2902, 0.6191, 0.7098], ["Mg", 0.3889, 0.3975, 0.1299], ["O", 0.7277, 0.678, 0.62], ["O", 0.866, 0.7331, 0.0974], ["Mg", 0.0715, 0.0449, 0.8485], ["Mg", 0.451, 0.7914, 0.5424], ["Mg", 0.9035, 0.6243, 0.8847], ["O", 0.6682, 0.989, 0.7395], ["Mg", 0.999, 0.1242, 0.1062], ["O", 0.7507, 0.918, 0.9841], ["Mg", 0.7161, 0.852, 0.6527], ["Mg", 0.673, 0.7149, 0.466], ["O", 0.2996, 0.1592, 0.363], ["Mg", 0.497, 0.6404, 0.123], ["O", 0.1108, 0.9057, 0.7454], ["O", 0.2212, 0.3853, 0.1568], ["O", 0.1929, 0.372, 0.9077], ["Mg", 0.6614, 0.3235, 0.7661], ["Mg", 0.9988, 0.323, 0.4172], ["O", 0.2607, 0.8448, 0.0128], ["O", 0.2648, 0.2707, 0.6136], ["Mg", 0.4793, 0.136, 0.1485], ["O", 0.4353, 0.9274, 0.4224], ["Mg", 0.4404, 0.2584, 0.3897], ["O", 0.7104, 0.1895, 0.8717], ["Mg", 0.2683, 0.4274, 0.5119], ["O", 0.7551, 0.186, 0.3955], ["O", 0.9623, 0.4942, 0.2587], ["O", 0.9862, 0.5122, 0.9906], ["O", 0.4012, 0.9876, 0.1613], ["O", 0.029, 0.3487, 0.7443], ["Mg", 0.0362, 0.4848, 0.652], ["Mg", 0.5551, 0.2368, 0.9482], ["O", 0.4667, 0.2643, 0.7883], ["Mg", 0.4389, 0.4223, 0.8766], ["Mg", 0.9766, 0.6172, 0.1274], ["Mg", 0.8997, 0.1123, 0.3357], ["Mg", 0.4339, 0.276, 0.6247], ["O", 0.629, 0.1297, 0.0667], ["Lu", 0.6261, 0.4343, 0.2486], ["Lu", 0.0072, 0.0044, 0.5933], ["Mg", 0.8088, 0.5361, 0.6332], ["O", 0.0101, 0.1874, 0.5173], ["O", 0.3747, 0.0024, 0.681], ["Mg", 0.2427, 0.9044, 0.6471], ["Mg", 0.5089, 0.8836, 0.2614], ["O", 0.2256, 0.6563, 0.8622], ["O", 0.9102, 0.434, 0.5208], ["Lu", 0.1905, 0.5297, 0.9946], ["O", 0.1861, 0.5339, 0.6132], ["O", 0.212, 0.143, 0.8567], ["Mg", 0.1806, 0.1873, 0.4926], ["Mg", 0.3129, 0.9978, 0.3043], ["O", 0.642, 0.8232, 0.1761], ["O", 0.2984, 0.7534, 0.6046], ["O", 0.1897, 0.0056, 0.5136], ["Mg", 0.8791, 0.825, 0.4648], ["Mg", 0.7099, 0.9775, 0.1425], ["O", 0.8824, 0.8769, 0.6319], ["Mg", 0.7063, 0.4918, 0.0067], ["Mg", 0.2498, 0.7674, 0.1706], ["O", 0.1842, 0.902, 0.2506], ["O", 0.6072, 0.0366, 0.2751], ["O", 0.9493, 0.9712, 0.4096], ["Mg", 0.7817, 0.1074, 0.743], ["Mg", 0.3716, 0.1107, 0.8145], ["O", 0.9984, 0.2399, 0.2681], ["Mg", 0.1815, 0.6744, 0.5126], ["O", 0.1447, 0.634, 0.1482], ["Mg", 0.3712, 0.0505, 0.5209], ["Mg", 0.1863, 0.284, 0.7611], ["O", 0.939, 0.5983, 0.7191], ["Mg", 0.2395, 0.236, 0.0042], ["Mg", 0.7846, 0.2063, 0.0246], ["Mg", 0.6497, 0.0277, 0.9116], ["O", 0.5433, 0.7886, 0.6886], ["Mg", 0.3871, 0.6649, 0.9115], ["O", 0.7522, 0.3477, 0.1359], ["Mg", 0.1791, 0.242, 0.2547], ["Lu", 0.6316, 0.0464, 0.449], ["O", 0.6627, 0.5835, 0.1416], ["Mg", 0.4241, 0.8973, 0.0178], ["O", 0.947, 0.2586, 0.0164], ["Mg", 0.6841, 0.7613, 0.0096], ["O", 0.5002, 0.1604, 0.5168], ["O", 0.46, 0.5043, 0.2364], ["O", 0.2562, 0.5836, 0.3952], ["O", 0.9514, 0.1014, 0.7414], ["Mg", 0.8562, 0.5323, 0.3866], ["Mg", 0.7549, 0.7121, 0.2182], ["O", 0.3805, 0.5278, 0.013], ["Mg", 0.563, 0.4981, 0.52], ["O", 0.8365, 0.0945, 0.1712], ["O", 0.7325, 0.6256, 0.8989], ["O", 0.1715, 0.1394, 0.1242], ["O", 0.4338, 0.5635, 0.7779], ["Mg", 0.7509, 0.3175, 0.5019], ["O", 0.406, 0.7418, 0.2254], ["O", 0.6532, 0.4632, 0.6635], ["O", 0.1618, 0.3527, 0.4001], ["Lu", 0.152, 0.4995, 0.2786], ["O", 0.4357, 0.3934, 0.4978], ["O", 0.5116, 0.748, 0.9782], ["Mg", 0.689, 0.1852, 0.2328], ["Mg", 0.0144, 0.3638, 0.9094], ["Mg", 0.51, 0.9355, 0.7518], ["O", 0.6943, 0.8799, 0.4835], ["O", 0.7699, 0.2491, 0.6505], ["Mg", 0.9829, 0.7699, 0.7101], ["Mg", 0.9116, 0.8661, 0.9972], ["O", 0.4788, 0.0095, 0.9018], ["Mg", 0.1466, 0.8057, 0.8919], ["Mg", 0.9379, 0.2478, 0.6568], ["O", 0.5188, 0.6536, 0.4638], ["Mg", 0.4081, 0.6213, 0.3429], ["O", 0.4078, 0.2571, 0.0345], ["O", 0.698, 0.4571, 0.4143]]}, "structure_after_r2scan": {"lattice_angstrom": [[11.659, -0.002, -0.075], [-0.002, 11.497, 0.154], [-0.075, 0.154, 11.718]], "sites_fractional": [["Mg", 0.9225, 0.3564, 0.1555], ["Mg", 0.1832, 0.9796, 0.0921], ["Mg", 0.0997, 0.9013, 0.3916], ["O", 0.0515, 0.7706, 0.4924], ["O", 0.5286, 0.275, 0.2473], ["O", 0.6057, 0.3976, 0.9124], ["Lu", 0.6095, 0.6229, 0.7561], ["O", 0.9834, 0.7657, 0.8875], ["O", 0.8091, 0.6931, 0.3754], ["O", 0.0324, 0.9866, 0.0051], ["Mg", 0.2896, 0.6177, 0.7129], ["Mg", 0.3946, 0.3946, 0.1352], ["O", 0.7276, 0.6779, 0.6196], ["O", 0.8658, 0.7329, 0.1017], ["Mg", 0.0715, 0.0435, 0.8484], ["Mg", 0.4499, 0.7904, 0.5436], ["Mg", 0.9026, 0.6207, 0.8864], ["O", 0.6701, 0.9849, 0.7409], ["Mg", 0.997, 0.1251, 0.1052], ["O", 0.7503, 0.9167, 0.9865], ["Mg", 0.7178, 0.8517, 0.6518], ["Mg", 0.6723, 0.7184, 0.4661], ["O", 0.2986, 0.1592, 0.3639], ["Mg", 0.4963, 0.6441, 0.1264], ["O", 0.1124, 0.9037, 0.747], ["O", 0.2257, 0.3889, 0.1602], ["O", 0.1932, 0.3724, 0.9089], ["Mg", 0.6605, 0.3209, 0.7644], ["Mg", 0.9983, 0.3256, 0.4136], ["O", 0.2572, 0.8494, 0.0146], ["O", 0.2645, 0.2689, 0.6152], ["Mg", 0.4821, 0.1365, 0.1481], ["O", 0.4349, 0.9282, 0.4207], ["Mg", 0.438, 0.2625, 0.3873], ["O", 0.7107, 0.1859, 0.8693], ["Mg", 0.2676, 0.428, 0.5127], ["O", 0.7541, 0.1893, 0.3914], ["O", 0.9623, 0.4935, 0.2619], ["O", 0.9879, 0.5092, 0.9954], ["O", 0.3994, 0.99, 0.1591], ["O", 0.0293, 0.348, 0.7461], ["Mg", 0.0361, 0.4866, 0.6527], ["Mg", 0.5533, 0.2305, 0.943], ["O", 0.4663, 0.2617, 0.7859], ["Mg", 0.4388, 0.4179, 0.8819], ["Mg", 0.9782, 0.6171, 0.1263], ["Mg", 0.8974, 0.1134, 0.3326], ["Mg", 0.4337, 0.2741, 0.6226], ["O", 0.6284, 0.1292, 0.0649], ["Lu", 0.6284, 0.4357, 0.2499], ["Lu", 0.0078, 0.0057, 0.5926], ["Mg", 0.8095, 0.5354, 0.6329], ["O", 0.0098, 0.1905, 0.5186], ["O", 0.3758, 0.0016, 0.678], ["Mg", 0.243, 0.9032, 0.6488], ["Mg", 0.5077, 0.884, 0.261], ["O", 0.2294, 0.6572, 0.8642], ["O", 0.912, 0.4355, 0.522], ["Lu", 0.1953, 0.528, 0.9993], ["O", 0.1874, 0.5314, 0.616], ["O", 0.2132, 0.1413, 0.8572], ["Mg", 0.1796, 0.1896, 0.4929], ["Mg", 0.3133, 0.9994, 0.3008], ["O", 0.6396, 0.8227, 0.1783], ["O", 0.2981, 0.7527, 0.605], ["O", 0.1876, 0.0054, 0.5153], ["Mg", 0.8815, 0.8242, 0.4666], ["Mg", 0.7084, 0.9773, 0.1416], ["O", 0.8841, 0.8755, 0.6314], ["Mg", 0.7024, 0.4891, 0.0079], ["Mg", 0.2487, 0.7698, 0.172], ["O", 0.1833, 0.9036, 0.2519], ["O", 0.605, 0.0384, 0.2718], ["O", 0.95, 0.9738, 0.4107], ["Mg", 0.7833, 0.1053, 0.7435], ["Mg", 0.3695, 0.1083, 0.8089], ["O", 0.9987, 0.2408, 0.2666], ["Mg", 0.1832, 0.6738, 0.5124], ["O", 0.1457, 0.6358, 0.1458], ["Mg", 0.3696, 0.0506, 0.5169], ["Mg", 0.1874, 0.2867, 0.7615], ["O", 0.9383, 0.5962, 0.723], ["Mg", 0.2437, 0.2333, 0.0018], ["Mg", 0.7823, 0.2065, 0.0222], ["Mg", 0.6499, 0.0242, 0.9094], ["O", 0.5422, 0.7859, 0.6893], ["Mg", 0.3931, 0.6617, 0.91], ["O", 0.7501, 0.3479, 0.136], ["Mg", 0.1775, 0.2427, 0.2535], ["Lu", 0.6285, 0.0483, 0.4444], ["O", 0.6624, 0.5851, 0.1387], ["Mg", 0.4214, 0.8992, 0.0178], ["O", 0.9425, 0.2604, 0.0153], ["Mg", 0.6831, 0.758, 0.0118], ["O", 0.4999, 0.1617, 0.5142], ["O", 0.463, 0.5065, 0.2404], ["O", 0.2564, 0.5838, 0.3966], ["O", 0.952, 0.0996, 0.7399], ["Mg", 0.8585, 0.5351, 0.388], ["Mg", 0.7553, 0.7127, 0.2198], ["O", 0.3843, 0.5255, 0.0152], ["Mg", 0.5635, 0.4975, 0.5186], ["O", 0.8352, 0.0945, 0.1709], ["O", 0.732, 0.6248, 0.8996], ["O", 0.1701, 0.1427, 0.1234], ["O", 0.4345, 0.5606, 0.78], ["Mg", 0.7512, 0.3157, 0.5001], ["O", 0.4044, 0.7436, 0.226], ["O", 0.6532, 0.462, 0.6618], ["O", 0.1618, 0.3519, 0.4006], ["Lu", 0.1537, 0.5009, 0.2792], ["O", 0.4343, 0.3949, 0.4959], ["O", 0.5096, 0.7508, 0.9818], ["Mg", 0.6897, 0.1875, 0.2279], ["Mg", 0.0165, 0.364, 0.9098], ["Mg", 0.5114, 0.9337, 0.7508], ["O", 0.6946, 0.8835, 0.4842], ["O", 0.7704, 0.2491, 0.6494], ["Mg", 0.9822, 0.7698, 0.717], ["Mg", 0.9107, 0.8656, 0.9989], ["O", 0.4794, 0.0096, 0.8988], ["Mg", 0.1469, 0.8033, 0.895], ["Mg", 0.9386, 0.2499, 0.6557], ["O", 0.5188, 0.6556, 0.4644], ["Mg", 0.408, 0.6214, 0.3445], ["O", 0.41, 0.2605, 0.0304], ["O", 0.6986, 0.4586, 0.4145]]}, "run_times": ["r²SCAN and HSE06 on the channel's crystal in our DFT code (4 atoms): 11 s on 16 vCPUs (Intel Xeon).", "melt, quench and vibrations of the glass with PET-MAD, 6 runs (127 atoms): 2,328 to 3,418 s each on 4 vCPUs (AMD EPYC).", "r²SCAN relaxation of the glass in our DFT code, 6 runs (127 atoms): 102 to 256 s each on 16 vCPUs (AMD EPYC, Intel Xeon).", "levels of the glass in our DFT code, once with HSE06 and twice with dielectric-dependent PBE0, 6 runs (127 atoms): 384 to 1,057 s each on 16 vCPUs (AMD EPYC, Intel Xeon).", "melt and quench of the insulator on the channel with PET-MAD, 10 runs (308 atoms): 1,172 to 2,961 s each on 16 vCPUs (AMD EPYC).", "r²SCAN relaxation of the stack in our DFT code, 10 runs (398 atoms): 332 to 624 s each on 16 vCPUs (AMD EPYC, Intel Xeon)."]}